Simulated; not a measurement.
{"material": "amorphous Zn₀.₇Ti₀.₃O₁.₁₁N₀.₁₂ on monolayer MoTe₂", "family": "amorphous insulators on monolayer channels", "design": {"channel": "MoTe2", "host": "Zn", "guest": "Ti", "share": 0.3, "nitrogen": 0.1}, "what": "one periodic stack of amorphous Zn₀.₇Ti₀.₃O₁.₁₁N₀.₁₂ and monolayer MoTe₂, with two interfaces", "formula": "Mo12Ti23Zn54H8N10O89Te24", "method": "A stack is periodic, with one perfect trigonal prismatic sheet of 12 formula units between the two faces of a film of the insulator. The film was melted and quenched alone by the learned potential PET-MAD, with every mass set to 25 u, and four hydrogens on each face, which extra anions balance (two H₂O in an oxide). Restraints kept it within 21 Å, the anions apart, and each hydrogen on an anion near its face. That potential, with D3's dispersion, laid the sheet on the film and set the stack's height. Then r²SCAN+rVV10 relaxed its atoms for up to about eight steps at Γ, and r²SCAN at one other k-point lined up the sheet and the film's middle by the potentials at their atoms. The insulator's edges are medians over 6 cells of the glass alone, which PET-MAD quenched and r²SCAN relaxed. They are from PBE0 with 1/ε∞ of exact exchange, in one snapshot of PET-MAD's zero-point and 300 K vibrations. The sheet is cut from the 2H crystal, as r²SCAN+rVV10 relaxes that. Its edges are the free sheet's in HSE06, each moved as spin–orbit coupling moves r²SCAN's. The code is our DFT code, but for the crystal, the spin–orbit shifts and the glass's ε∞, which are VASP's.", "check_against_measurements": {"summary": "This method failed its check, against 20 barriers for holes by photoemission on MoS₂ and WS₂ of one or more layers. A change of insulator was 1.31 eV off (root mean square), where 0.5 was allowed and predicting no change gives 1.28. The values were 1.0 eV off, and the worst, one each of TiO₂ and ZnO, 2.5 eV. Three changes of channel on silica were 0.95 eV off, against 0.57. Six conduction edges by internal photoemission were from 0.4 eV too low to 1.4 eV too high. These figures are from before hydrogen was tethered to the anions in the melt. The channel's gap, which the barrier for electrons subtracts, is unchecked, as are the density, the permittivity and the bonds.", "properties": {}}, "caveats": ["The barriers rest on the dipoles of the film's faces, which the potential and the assumed amount of hydrogen set, and the standard errors leave that out. The potential feels no long-range field, and nothing keeps a film unpolarised. So a stack's barriers are for the film's middle, between faces whose own can differ by 2 eV. An insulator that is grown on a sheet may meet it quite differently, and its screening of the sheet's gap isn't included.", "A stack has a gap if r²SCAN gives it over 0.3 eV at its one k-point. The others are averaged in, and the mean is unsound if they are the majority.", "By our own rule, a cell is partly crystallised if its cations' strongest Bragg peak is over half a perfect crystal's. Glassy ones have 0.15 to 0.4 of it, and some lie between.", "The hybrid's gaps of these glasses can miss those of real films by about 2 eV either way. Silica's is 9.9 eV against a measured 8.9 (Afanas'ev and Stesmans, 2000).", "The quick quench leaves defects in some films, such as molecules of water, or silicon with under four anions."], "this_stack": {"electron_barrier_ev": 0.83, "hole_barrier_ev": 1.747, "r2scan_gap_at_one_k_point_ev": 1.198}, "mean_of_all_stacks": {"electron_barrier_ev": 0.998, "hole_barrier_ev": 1.577, "percent_with_a_gap": 100.0}, "partly_crystallised": false, "strongest_bragg_peak_of_the_cations": 0.342, "closest_pair_across_without_hydrogen": {"atoms": "Te–Zn", "angstrom": 2.75}, "hydrogens_on_no_anion": 0, "oxygens_with_two_or_more_hydrogens": 1, "quench_ps": 16.5, "structure_from_learned_potential": {"lattice_angstrom": [[12.271, 0.0, 0.0], [-6.135, 10.627, 0.0], [0.0, 0.0, 25.942]], "sites_fractional": [["Mo", 0.1863, 0.6751, 0.0489], ["Te", 0.8523, 0.3387, 0.9797], ["Te", 0.8529, 0.3395, 0.1181], ["Mo", 0.3532, 0.0055, 0.0487], ["Te", 0.0187, 0.6721, 0.979], ["Te", 0.0194, 0.6737, 0.1183], ["Mo", 0.1866, 0.1739, 0.049], ["Te", 0.8519, 0.8393, 0.9789], ["Te", 0.853, 0.8395, 0.119], ["Mo", 0.3523, 0.5046, 0.0508], ["Te", 0.0193, 0.1725, 0.98], ["Te", 0.0189, 0.1723, 0.1181], ["Mo", 0.52, 0.8395, 0.0495], ["Te", 0.1866, 0.5069, 0.9808], ["Te", 0.1856, 0.5083, 0.1172], ["Mo", 0.5188, 0.3398, 0.0499], ["Te", 0.1857, 0.0056, 0.9794], ["Te", 0.1836, 0.0038, 0.1164], ["Mo", 0.6891, 0.6729, 0.0494], ["Te", 0.3537, 0.3404, 0.9801], ["Te", 0.3511, 0.3388, 0.1202], ["Mo", 0.852, 0.005, 0.0491], ["Te", 0.5201, 0.6708, 0.9832], ["Te", 0.522, 0.6735, 0.119], ["Mo", 0.686, 0.1717, 0.0492], ["Te", 0.3534, 0.8384, 0.9795], ["Te", 0.3536, 0.8393, 0.1187], ["Mo", 0.8534, 0.5064, 0.049], ["Te", 0.5195, 0.1735, 0.9802], ["Te", 0.5192, 0.1716, 0.1184], ["Mo", 0.0174, 0.8382, 0.0483], ["Te", 0.6856, 0.5048, 0.9797], ["Te", 0.6871, 0.5066, 0.1187], ["Mo", 0.0189, 0.339, 0.0488], ["Te", 0.6855, 0.0049, 0.9795], ["Te", 0.686, 0.0051, 0.1189], ["Zn", 0.0638, 0.4759, 0.288], ["O", 0.6494, 0.1408, 0.4918], ["O", 0.3869, 0.7728, 0.6566], ["O", 0.9984, 0.6086, 0.4904], ["O", 0.3993, 0.4536, 0.6089], ["O", 0.5125, 0.8052, 0.3093], ["Ti", 0.3567, 0.7897, 0.5511], ["Zn", 0.0919, 0.2377, 0.5034], ["Ti", 0.9852, 0.7299, 0.4547], ["O", 0.7554, 0.6641, 0.665], ["Zn", 0.8284, 0.9966, 0.2615], ["O", 0.0247, 0.8413, 0.2222], ["O", 0.3937, 0.6263, 0.2138], ["O", 0.3338, 0.6366, 0.4115], ["O", 0.2463, 0.8469, 0.571], ["Zn", 0.6486, 0.7717, 0.5311], ["O", 0.9148, 0.1931, 0.5362], ["Ti", 0.9012, 0.7152, 0.8058], ["O", 0.0037, 0.4372, 0.5686], ["Zn", 0.0842, 0.9125, 0.7227], ["O", 0.2718, 0.3528, 0.2763], ["Ti", 0.013, 0.3101, 0.5978], ["Ti", 0.2749, 0.8186, 0.6916], ["Ti", 0.1859, 0.6845, 0.8042], ["O", 0.6407, 0.6097, 0.5473], ["N", 0.062, 0.9349, 0.6477], ["O", 0.628, 0.9722, 0.6866], ["O", 0.5781, 0.3973, 0.6322], ["O", 0.4857, 0.9473, 0.5824], ["O", 0.5819, 0.3273, 0.7809], ["O", 0.5775, 0.7184, 0.6581], ["Zn", 0.4155, 0.2565, 0.8171], ["O", 0.3269, 0.8503, 0.8435], ["O", 0.9381, 0.6731, 0.5956], ["Zn", 0.2815, 0.4748, 0.4398], ["Ti", 0.7014, 0.1837, 0.4192], ["N", 0.8243, 0.2961, 0.7784], ["Zn", 0.5238, 0.4535, 0.3752], ["O", 0.8655, 0.7522, 0.4842], ["Ti", 0.861, 0.0082, 0.5521], ["O", 0.0002, 0.5866, 0.2755], ["Zn", 0.7317, 0.9607, 0.4256], ["Zn", 0.6473, 0.2127, 0.7808], ["O", 0.0881, 0.3766, 0.2309], ["O", 0.1087, 0.422, 0.6567], ["O", 0.4223, 0.8465, 0.4892], ["O", 0.5741, 0.7624, 0.755], ["Zn", 0.4208, 0.5298, 0.8718], ["Zn", 0.3617, 0.2639, 0.2774], ["Ti", 0.3828, 0.0334, 0.5856], ["Zn", 0.4163, 0.6847, 0.7175], ["Ti", 0.2347, 0.2098, 0.3951], ["Zn", 0.6457, 0.7669, 0.8307], ["N", 0.5155, 0.7043, 0.8795], ["Zn", 0.3399, 0.9879, 0.2604], ["O", 0.5986, 0.0015, 0.3967], ["Zn", 0.8145, 0.224, 0.3149], ["O", 0.1279, 0.7031, 0.6614], ["Zn", 0.5251, 0.0574, 0.6919], ["O", 0.9291, 0.842, 0.8456], ["O", 0.3056, 0.1162, 0.3703], ["O", 0.4723, 0.0622, 0.3116], ["O", 0.9838, 0.158, 0.8465], ["Zn", 0.8782, 0.8522, 0.6512], ["O", 0.0461, 0.0516, 0.5449], ["O", 0.5345, 0.1946, 0.4233], ["Zn", 0.9301, 0.8368, 0.2943], ["O", 0.0986, 0.3722, 0.4518], ["Zn", 0.8127, 0.2712, 0.5206], ["O", 0.3994, 0.5031, 0.4938], ["Zn", 0.1845, 0.0333, 0.4964], ["O", 0.8265, 0.3581, 0.4473], ["Zn", 0.413, 0.3018, 0.5917], ["Zn", 0.4026, 0.7594, 0.8677], ["Ti", 0.2452, 0.6709, 0.3694], ["O", 0.4889, 0.331, 0.5216], ["O", 0.2969, 0.8405, 0.3772], ["O", 0.82, 0.4525, 0.6621], ["O", 0.9522, 0.735, 0.738], ["Ti", 0.6195, 0.7509, 0.3259], ["O", 0.2528, 0.6175, 0.5616], ["N", 0.2995, 0.1143, 0.2377], ["O", 0.5488, 0.5117, 0.7201], ["Zn", 0.3147, 0.5026, 0.5574], ["Zn", 0.5778, 0.9847, 0.3181], ["Zn", 0.6077, 0.981, 0.5234], ["Zn", 0.829, 0.708, 0.5566], ["Ti", 0.7172, 0.9375, 0.7453], ["Zn", 0.8956, 0.4602, 0.8034], ["O", 0.23, 0.9003, 0.7484], ["Zn", 0.1394, 0.5761, 0.619], ["O", 0.1916, 0.181, 0.4625], ["Zn", 0.5812, 0.5676, 0.6239], ["O", 0.0056, 0.0771, 0.2529], ["Zn", 0.9425, 0.9916, 0.8208], ["Ti", 0.152, 0.1964, 0.7395], ["Zn", 0.1177, 0.0244, 0.2286], ["Zn", 0.5755, 0.3663, 0.709], ["O", 0.8202, 0.8516, 0.5816], ["Zn", 0.4332, 0.9001, 0.4225], ["Zn", 0.8977, 0.6279, 0.6745], ["O", 0.475, 0.4368, 0.8328], ["O", 0.3114, 0.2657, 0.7618], ["Zn", 0.7416, 0.6927, 0.425], ["O", 0.2269, 0.6073, 0.8503], ["Zn", 0.9853, 0.6441, 0.3459], ["N", 0.7297, 0.0742, 0.2746], ["Zn", 0.3412, 0.4954, 0.3251], ["Ti", 0.6648, 0.6823, 0.7197], ["Zn", 0.007, 0.2588, 0.3945], ["O", 0.1195, 0.8893, 0.4468], ["O", 0.5019, 0.7531, 0.5669], ["O", 0.08, 0.5849, 0.389], ["O", 0.5259, 0.5827, 0.3295], ["Ti", 0.6784, 0.3275, 0.6198], ["Zn", 0.4008, 0.4495, 0.7648], ["O", 0.0611, 0.0359, 0.7619], ["O", 0.7219, 0.6744, 0.7891], ["O", 0.3037, 0.7388, 0.7493], ["O", 0.3597, 0.9778, 0.6607], ["Zn", 0.1954, 0.927, 0.3748], ["Ti", 0.1187, 0.0892, 0.6151], ["O", 0.0917, 0.2961, 0.7615], ["O", 0.1586, 0.3269, 0.569], ["Zn", 0.0829, 0.2373, 0.2876], ["N", 0.7676, 0.8157, 0.2786], ["Ti", 0.0947, 0.7615, 0.2593], ["Zn", 0.266, 0.4032, 0.6581], ["O", 0.0946, 0.1767, 0.362], ["Zn", 0.6497, 0.4919, 0.8157], ["O", 0.8235, 0.549, 0.8325], ["O", 0.0609, 0.5464, 0.7694], ["Ti", 0.5367, 0.4845, 0.4988], ["Zn", 0.919, 0.5319, 0.5572], ["Zn", 0.3544, 0.7279, 0.2531], ["O", 0.3343, 0.3854, 0.3877], ["O", 0.8307, 0.1471, 0.4087], ["O", 0.3474, 0.0541, 0.5175], ["N", 0.7376, 0.9359, 0.4986], ["O", 0.8391, 0.2465, 0.6378], ["N", 0.2626, 0.8143, 0.2495], ["Zn", 0.2722, 0.4629, 0.2205], ["Zn", 0.0169, 0.4774, 0.4513], ["O", 0.7974, 0.8696, 0.7127], ["O", 0.3104, 0.506, 0.723], ["O", 0.2327, 0.4139, 0.8686], ["O", 0.9531, 0.1113, 0.6241], ["O", 0.6307, 0.2355, 0.6873], ["Zn", 0.8273, 0.3311, 0.7058], ["Zn", 0.102, 0.8206, 0.6095], ["O", 0.7053, 0.8082, 0.3884], ["N", 0.6272, 0.51, 0.4362], ["Ti", 0.354, 0.9784, 0.8006], ["Ti", 0.8075, 0.0926, 0.655], ["Ti", 0.5512, 0.8401, 0.6287], ["O", 0.7574, 0.3765, 0.5562], ["O", 0.5362, 0.1786, 0.5904], ["O", 0.8448, 0.1015, 0.7255], ["N", 0.0663, 0.8253, 0.3244], ["O", 0.8749, 0.6338, 0.4003], ["O", 0.2825, 0.1286, 0.6003], ["Zn", 0.7522, 0.4585, 0.4342], ["Zn", 0.5138, 0.1914, 0.4996], ["Ti", 0.5043, 0.1915, 0.3545], ["O", 0.5091, 0.0469, 0.77], ["O", 0.2452, 0.58, 0.3098], ["Zn", 0.9199, 0.2161, 0.7895], ["O", 0.9904, 0.3185, 0.3258], ["O", 0.6923, 0.2505, 0.354], ["O", 0.1764, 0.217, 0.6692], ["O", 0.7167, 0.9849, 0.5989], ["O", 0.7589, 0.9453, 0.813], ["O", 0.5029, 0.3261, 0.3249], ["O", 0.3461, 0.0919, 0.8387], ["Zn", 0.1303, 0.4581, 0.7332], ["O", 0.0673, 0.7307, 0.8332], ["H", 0.7437, 0.7703, 0.2438], ["H", 0.0319, 0.353, 0.2019], ["H", 0.7013, 0.0934, 0.2406], ["H", 0.339, 0.1413, 0.2021], ["H", 0.1782, 0.3355, 0.8508], ["H", 0.0989, 0.7918, 0.8606], ["H", 0.2095, 0.481, 0.8588], ["H", 0.9365, 0.1441, 0.8779]]}, "structure_after_r2scan": {"lattice_angstrom": [[12.271, 0.0, 0.0], [-6.135, 10.627, 0.0], [0.0, 0.0, 25.942]], "sites_fractional": [["Mo", 0.2511, 0.683, 0.0485], ["Te", 0.9176, 0.3411, 0.9759], ["Te", 0.9168, 0.3388, 0.1154], ["Mo", 0.4239, 0.0088, 0.0468], ["Te", 0.0852, 0.6757, 0.977], ["Te", 0.083, 0.6744, 0.1191], ["Mo", 0.2516, 0.1797, 0.0462], ["Te", 0.9175, 0.84, 0.9775], ["Te", 0.9171, 0.8433, 0.1177], ["Mo", 0.4296, 0.5118, 0.047], ["Te", 0.086, 0.1738, 0.9754], ["Te", 0.0867, 0.1749, 0.1172], ["Mo", 0.5797, 0.8326, 0.0472], ["Te", 0.2546, 0.5122, 0.9818], ["Te", 0.2523, 0.506, 0.1113], ["Mo", 0.5814, 0.3358, 0.0467], ["Te", 0.2498, 0.0059, 0.9793], ["Te", 0.2508, 0.0067, 0.1133], ["Mo", 0.7517, 0.6791, 0.0489], ["Te", 0.4199, 0.3426, 0.9764], ["Te", 0.4196, 0.3418, 0.1166], ["Mo", 0.9249, 0.0098, 0.0466], ["Te", 0.5908, 0.676, 0.976], ["Te", 0.5859, 0.6749, 0.1197], ["Mo", 0.7492, 0.1777, 0.0461], ["Te", 0.4186, 0.8409, 0.978], ["Te", 0.4203, 0.8427, 0.1182], ["Mo", 0.9243, 0.5087, 0.0471], ["Te", 0.5839, 0.1743, 0.9757], ["Te", 0.5846, 0.174, 0.1174], ["Mo", 0.0784, 0.8348, 0.0479], ["Te", 0.7526, 0.5095, 0.9799], ["Te", 0.7521, 0.5067, 0.1152], ["Mo", 0.0788, 0.3333, 0.0457], ["Te", 0.7511, 0.006, 0.9793], ["Te", 0.7518, 0.0071, 0.114], ["Zn", 0.0616, 0.4881, 0.2879], ["O", 0.6398, 0.1429, 0.4929], ["O", 0.3732, 0.7705, 0.6592], ["O", 0.9875, 0.6097, 0.4922], ["O", 0.3834, 0.4523, 0.6091], ["O", 0.5104, 0.8147, 0.3135], ["Ti", 0.3448, 0.7906, 0.5504], ["Zn", 0.0777, 0.2419, 0.5018], ["Ti", 0.9756, 0.7302, 0.4552], ["O", 0.7377, 0.658, 0.6654], ["Zn", 0.8225, 0.0067, 0.2614], ["O", 0.0307, 0.8559, 0.2211], ["O", 0.4079, 0.6333, 0.2282], ["O", 0.3258, 0.6466, 0.4167], ["O", 0.2327, 0.8466, 0.5711], ["Zn", 0.6356, 0.7707, 0.5318], ["O", 0.902, 0.1901, 0.5365], ["Ti", 0.8817, 0.7071, 0.806], ["O", 0.9892, 0.4322, 0.569], ["Zn", 0.0672, 0.9081, 0.7238], ["O", 0.2665, 0.3631, 0.2726], ["Ti", 0.002, 0.3071, 0.5992], ["Ti", 0.2583, 0.8145, 0.693], ["Ti", 0.1652, 0.6735, 0.8061], ["O", 0.6263, 0.6082, 0.5478], ["N", 0.0462, 0.9308, 0.6486], ["O", 0.6136, 0.9682, 0.6876], ["O", 0.5593, 0.3922, 0.632], ["O", 0.4706, 0.9448, 0.584], ["O", 0.5623, 0.3196, 0.7806], ["O", 0.5631, 0.7151, 0.6577], ["Zn", 0.3956, 0.2475, 0.8164], ["O", 0.302, 0.8387, 0.8457], ["O", 0.9223, 0.6693, 0.5966], ["Zn", 0.2737, 0.4792, 0.4372], ["Ti", 0.6928, 0.1881, 0.4203], ["N", 0.805, 0.2879, 0.7783], ["Zn", 0.5123, 0.4582, 0.3763], ["O", 0.8552, 0.7517, 0.4849], ["Ti", 0.8485, 0.0059, 0.552], ["O", 0.9973, 0.5982, 0.276], ["Zn", 0.7259, 0.9671, 0.4259], ["Zn", 0.6274, 0.2043, 0.7809], ["O", 0.0877, 0.3981, 0.2285], ["O", 0.0967, 0.4197, 0.6567], ["O", 0.4144, 0.8551, 0.4897], ["O", 0.5571, 0.7557, 0.7548], ["Zn", 0.3897, 0.5142, 0.8724], ["Zn", 0.3573, 0.2753, 0.2771], ["Ti", 0.365, 0.0304, 0.5862], ["Zn", 0.3976, 0.6804, 0.7199], ["Ti", 0.2236, 0.2153, 0.3943], ["Zn", 0.6218, 0.7556, 0.8318], ["N", 0.4895, 0.6885, 0.88], ["Zn", 0.3348, 0.9984, 0.259], ["O", 0.5936, 0.0075, 0.3974], ["Zn", 0.8058, 0.2345, 0.3156], ["O", 0.1137, 0.6991, 0.6613], ["Zn", 0.5076, 0.0497, 0.6931], ["O", 0.9092, 0.8343, 0.8451], ["O", 0.2967, 0.1226, 0.3709], ["O", 0.4658, 0.0693, 0.312], ["O", 0.9601, 0.1485, 0.8485], ["Zn", 0.861, 0.8446, 0.6518], ["O", 0.0335, 0.0476, 0.5457], ["O", 0.5224, 0.19, 0.4244], ["Zn", 0.9284, 0.8478, 0.2932], ["O", 0.0895, 0.3771, 0.4509], ["Zn", 0.8022, 0.2726, 0.5222], ["O", 0.3854, 0.5001, 0.4936], ["Zn", 0.1673, 0.0343, 0.4965], ["O", 0.8171, 0.3615, 0.4488], ["Zn", 0.395, 0.3004, 0.5907], ["Zn", 0.3797, 0.7478, 0.8685], ["Ti", 0.2374, 0.6774, 0.373], ["O", 0.4759, 0.3302, 0.522], ["O", 0.2896, 0.8472, 0.3778], ["O", 0.7977, 0.446, 0.6643], ["O", 0.9343, 0.7294, 0.7383], ["Ti", 0.6185, 0.7596, 0.3262], ["O", 0.2402, 0.6179, 0.5618], ["N", 0.2962, 0.1261, 0.237], ["O", 0.5301, 0.5051, 0.7193], ["Zn", 0.3007, 0.5017, 0.557], ["Zn", 0.5732, 0.9937, 0.3189], ["Zn", 0.5946, 0.9817, 0.524], ["Zn", 0.815, 0.7056, 0.5567], ["Ti", 0.7007, 0.9303, 0.7463], ["Zn", 0.8755, 0.453, 0.8027], ["O", 0.2117, 0.895, 0.7491], ["Zn", 0.1259, 0.5737, 0.6188], ["O", 0.1746, 0.1822, 0.4615], ["Zn", 0.5659, 0.5641, 0.6243], ["O", 0.9999, 0.0878, 0.2524], ["Zn", 0.9234, 0.9847, 0.8213], ["Ti", 0.133, 0.1906, 0.7399], ["Zn", 0.1144, 0.0375, 0.2291], ["Zn", 0.5604, 0.361, 0.7088], ["O", 0.8058, 0.8493, 0.5823], ["Zn", 0.4274, 0.9076, 0.4222], ["Zn", 0.8802, 0.6221, 0.6751], ["O", 0.4532, 0.4267, 0.8335], ["O", 0.2932, 0.2581, 0.7608], ["Zn", 0.7335, 0.6953, 0.4248], ["O", 0.2033, 0.5921, 0.8508], ["Zn", 0.9807, 0.6553, 0.3458], ["N", 0.7236, 0.0847, 0.2746], ["Zn", 0.3477, 0.5157, 0.315], ["Ti", 0.647, 0.6751, 0.7208], ["Zn", 0.9998, 0.267, 0.3921], ["O", 0.1084, 0.8902, 0.4474], ["O", 0.4876, 0.7517, 0.5669], ["O", 0.0711, 0.5938, 0.3914], ["O", 0.5251, 0.5913, 0.3306], ["Ti", 0.6588, 0.3224, 0.6201], ["Zn", 0.384, 0.4428, 0.7657], ["O", 0.0421, 0.0303, 0.7628], ["O", 0.7021, 0.6657, 0.7893], ["O", 0.2849, 0.7337, 0.7513], ["O", 0.3422, 0.9732, 0.6615], ["Zn", 0.1878, 0.934, 0.3754], ["Ti", 0.1033, 0.0853, 0.616], ["O", 0.074, 0.2902, 0.7633], ["O", 0.1455, 0.3242, 0.5685], ["Zn", 0.0791, 0.251, 0.285], ["N", 0.7661, 0.8264, 0.2776], ["Ti", 0.0956, 0.7719, 0.2584], ["Zn", 0.2549, 0.4019, 0.6601], ["O", 0.0859, 0.1838, 0.3598], ["Zn", 0.6283, 0.4834, 0.817], ["O", 0.802, 0.5401, 0.832], ["O", 0.0408, 0.5404, 0.7682], ["Ti", 0.5242, 0.4841, 0.4988], ["Zn", 0.9061, 0.5293, 0.558], ["Zn", 0.3565, 0.7396, 0.2562], ["O", 0.3247, 0.3897, 0.3863], ["O", 0.8238, 0.1534, 0.4081], ["O", 0.3304, 0.0565, 0.5191], ["N", 0.725, 0.9349, 0.499], ["O", 0.8287, 0.2433, 0.6395], ["N", 0.2636, 0.824, 0.2502], ["Zn", 0.2691, 0.4783, 0.2156], ["Zn", 0.0078, 0.4812, 0.4521], ["O", 0.7816, 0.862, 0.7142], ["O", 0.2932, 0.5013, 0.7249], ["O", 0.2024, 0.3912, 0.8694], ["O", 0.9406, 0.1087, 0.6242], ["O", 0.612, 0.2277, 0.6869], ["Zn", 0.8083, 0.3222, 0.7057], ["Zn", 0.0872, 0.8172, 0.6097], ["O", 0.7048, 0.8157, 0.3881], ["N", 0.6179, 0.5128, 0.4368], ["Ti", 0.3336, 0.9683, 0.8022], ["Ti", 0.7941, 0.0878, 0.656], ["Ti", 0.5363, 0.8362, 0.6294], ["O", 0.7437, 0.375, 0.5579], ["O", 0.5214, 0.1747, 0.5893], ["O", 0.8307, 0.0943, 0.7265], ["N", 0.0627, 0.835, 0.3237], ["O", 0.8654, 0.6362, 0.4005], ["O", 0.2692, 0.1278, 0.6032], ["Zn", 0.7439, 0.4622, 0.4338], ["Zn", 0.5008, 0.1897, 0.5004], ["Ti", 0.4948, 0.1962, 0.3552], ["O", 0.4888, 0.0374, 0.7709], ["O", 0.239, 0.5897, 0.3134], ["Zn", 0.9011, 0.2097, 0.7911], ["O", 0.9834, 0.3276, 0.3239], ["O", 0.6839, 0.2588, 0.356], ["O", 0.1588, 0.2149, 0.6696], ["O", 0.7027, 0.9822, 0.5997], ["O", 0.7389, 0.9347, 0.8138], ["O", 0.4948, 0.332, 0.3259], ["O", 0.3264, 0.0837, 0.8391], ["Zn", 0.1119, 0.4512, 0.7341], ["O", 0.045, 0.7189, 0.834], ["H", 0.7394, 0.7795, 0.2432], ["H", 0.0295, 0.3787, 0.2001], ["H", 0.6943, 0.1029, 0.2406], ["H", 0.3329, 0.1533, 0.201], ["H", 0.1469, 0.3136, 0.8511], ["H", 0.0744, 0.7724, 0.8639], ["H", 0.1781, 0.4565, 0.8605], ["H", 0.9082, 0.1313, 0.8788]]}, "definitions": "The barrier for holes is the channel's valence edge less the insulator's, and that for electrons is the insulator's conduction edge less the channel's. By our own rule, the glass's valence edge passes over one filled level for every 20 anions, which in oxides usually puts it 0.2 to 0.7 eV under the highest, and with nitrogen can put it further. Its conduction edge passes over up to as many empty levels that are spread over fewer than ten atoms.", "run_times": ["r²SCAN and HSE06 on the channel in our DFT code, 2 runs (3 to 12 atoms): 17 to 235 s each on 16 vCPUs (AMD EPYC, Intel Xeon).", "melt, quench and vibrations of the glass with PET-MAD, 6 runs (127 atoms): 1,674 to 3,552 s each on 4 vCPUs (AMD EPYC, Intel Xeon).", "r²SCAN relaxation of the glass in our DFT code, 6 runs (127 atoms): 300 to 844 s each on 16 vCPUs (AMD EPYC, Intel Xeon).", "levels of the glass in our DFT code, once with HSE06 and twice with dielectric-dependent PBE0, 6 runs (127 atoms): 489 to 1,199 s each on 16 vCPUs (AMD EPYC, Intel Xeon).", "melt and quench of the film with PET-MAD, 16 runs (184 atoms): 2,825 to 3,711 s each on 4 vCPUs (AMD EPYC).", "relaxation of the sheet on the film with PET-MAD and D3, 16 runs (220 atoms): 609 to 1,200 s each on 4 vCPUs (AMD EPYC).", "r²SCAN+rVV10 relaxation of the stack in our DFT code, 16 runs (220 atoms): 137 to 630 s each on 16 vCPUs (AMD EPYC, Intel Xeon)."]}